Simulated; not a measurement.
{"formula": "SnO", "space_group": "Cmce", "property": "lattice thermal conductivity", "of": {"temperature_K": 300}, "method": {"name": "harmonic phonons by finite displacements in r²SCAN+rVV10", "program": "Our DFT code for the forces and phonopy 4.13 for the interpolation, with our own scripts for the force constants and sums", "known_error": "In our tests of r²SCAN, 11 of 136 crystals with a measured structure had an imaginary mode, and in 7 crystals whose lowest mode was at 20i to 73i cm⁻¹, VASP's lay within 9 cm⁻¹ of it."}, "notes": ["Wavevectors q are in the reciprocal axes of the conventional cell.", "The values leave out spin–orbit coupling.", "The remaining notes are on the crystal's structure and ground state.", "The gap in r²SCAN+rVV10 is typically 20 to 30% too narrow, by our tests."], "caution": "The crystal's structure or ground state is in some doubt; see the notes after the results.", "values": {"conductivity_W_per_m_K": null}, "structure": {"cell": {"a": 4.509, "b": 5.162, "c": 12.143}, "sites": [["Sn", "8f", 0, 0.1799, 0.1142], ["O", "8f", 0, 0.221, 0.9392]], "relaxed_in": "r²SCAN+rVV10", "starting_structure": "a calculated one from the Materials Project"}, "ground_state": {"method": "r²SCAN+rVV10", "program": "our DFT code", "energy_above_hull_meV_per_atom": 191, "magnetic_order": "none"}, "notes_on_the_results": {"notes": ["No conductivity was calculated, since the Boltzmann equation needs every phonon to be real.", "There are imaginary modes at 6 of the 10 wavevectors that were calculated. The lowest calculated mode is 197i cm⁻¹ at the zone-boundary point q = (1, 0, 0). It has 96% of its kinetic energy on O, and moves the atoms mostly along a. O moves furthest. So the crystal would distort at 0 K, unless zero-point motion prevents it. Heat can make such a structure stable, which harmonic phonons can't show.", "The remaining notes are on the crystal's structure and ground state.", "The crystal's relaxation began in space group Cmc2_1 with 8 atoms in the primitive cell, and ended within 0.03 Å of the higher symmetry of space group Cmce.", "Another structure of this formula, a measured one (COD 1100021) in space group P4/nmm, lies 152 meV per atom below the crystal."]}, "run_times": {"this_property": ["Our DFT code, r²SCAN+rVV10 single point (8 atoms, 192 k-points): 8 s on 4 vCPUs (AMD EPYC).", "Our DFT code, r²SCAN+rVV10 single point, 47 runs: from 6 s (8 atoms, 192 k-points) to 42 s (32 atoms, 48 k-points) on 16 vCPUs, summing to 13 min.", "Our DFT code, r²SCAN DFPT permittivity and Born charges with their ground state (8 atoms, 128 k-points, 128-point k-mesh for the density and further k-points of its own for the field's response): 24 s on 16 vCPUs (AMD EPYC).", "phonopy, phonon spectrum and thermal properties from given force constants (8 atoms): 2 s on 4 vCPUs (AMD EPYC).", "phonopy, phonon density of states from given force constants (8 atoms): 1 s on 4 vCPUs (AMD EPYC).", "Together these used 3.6 vCPU-hours."]}}